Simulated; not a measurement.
{"formula": "MgCdGe2As4", "space_group": "I-4", "property": "point defect", "of": {"defect": "Sb on Ge's site", "site": ["Ge", "2d", 0, 0.5, 0.75]}, "method": {"name": "HSE06 supercell at one k-point, with the atoms held where r²SCAN+rVV10 left them after a search in PBEsol, and corrected for its size", "program": "VASP 6.6.1, with our DFT code for the band gap and the permittivities, and pydefect 0.10.1 for the correction", "known_error": "Twenty donors' levels were 0.13 eV from measured ones on average, but the eight deeper than 0.1 eV were 0.3 off and the worst 1.2."}, "notes": ["Charges from +1 to −1 were calculated, in a supercell of 48 atoms whose images lie 10.9 Å apart. There, at one mean-value k-point, away from Γ, VASP relaxed twelve defect structures with PBEsol, and then, with r²SCAN+rVV10, the best at each charge that the defect held. A relaxation stops, often at its first step in the second functional, once it is predicted to gain under 4 meV more in the first or 8 meV in the second, and that gain is counted. One that runs out of steps may have up to 50 meV left. The size correction (after Kumagai and Oba) uses a static permittivity of 13.7 to 13.9 by axis. Of two sites it is on the one that is lowest at a charge of +1, by 0.02 eV in PBEsol. Its other charges were started only there, and on another site its levels may differ.", "Only the nearest neighbours are listed, so longer bonds may be left out.", "A shallow level's depth isn't the hybrid's own, since the model takes its mass and permittivity from the study in r²SCAN."], "caution": "The crystal's structure or ground state is in some doubt; see the notes after the results.", "values": {"host_band_gap_eV": 1.11, "stable_charges": [1, 0], "transition_levels": [{"charges": "+1/0", "above_valence_band_eV": 1.11, "below_conduction_band_eV": 0.0, "kind": "shallow donor"}]}, "structure": {"cell": {"a": 5.949, "c": 11.142}, "sites": [["Mg", "2a", 0, 0, 0], ["Cd", "2c", 0, 0.5, 0.25], ["Ge", "2b", 0, 0, 0.5], ["Ge", "2d", 0, 0.5, 0.75], ["As", "8g", 0.2232, 0.2532, 0.6232]], "relaxed_in": "r²SCAN+rVV10", "starting_structure": "a calculated one from the Open Quantum Materials Database"}, "ground_state": {"method": "r²SCAN+rVV10", "program": "our DFT code", "energy_above_hull_meV_per_atom": 6, "magnetic_order": "none"}, "notes_on_the_results": {"notes": ["VASP then ran HSE06 on three of the defect's structures and on the perfect cell, with the atoms held. Those are the states that were stable in r²SCAN or might become so, and the hybrid hasn't tested any other charge. The valence-band top is the perfect cell's highest level, moved by r²SCAN's step from its k-point to the true top, and the gap of 1.1 eV is HSE06's by our DFT code.", "As the Fermi level rises through the gap, the defect's charge goes from +1 to 0. (+1/0) is shallow: no deeper state of its electron was found, and a hydrogen-like model with a calculated band mass of 0.091 free-electron masses binds it by under 0.01 eV. No negative state was found to be stable in the gap (though the crossing (+1/−1) lies only 0.25 eV inside the conduction band).", "Counting from the valence-band top, the study from r²SCAN+rVV10's energies, in the same gap, has (+1/0) shallow, under 0.01 eV from the conduction-band bottom by a hydrogen-like model.", "At a charge of +1, it has 4 As at 2.60 Å, where Ge had 4 As at 2.43 Å.", "The remaining notes are on the crystal's structure and ground state.", "At its size, the gap in r²SCAN+rVV10 is typically 20 to 40% too narrow, by our tests, and can be under half the real one."]}, "run_times": {"this_property": ["Our DFT code, r²SCAN single point, 2 runs (8 atoms): 10 s (4×4×4 k-mesh) and 13 s (200 k-points) on 4 vCPUs.", "Our DFT code, r²SCAN single point with band energies, 3 runs (8 atoms): from 9 s (128 k-points, bands at 3 k-points) to 23 s (128 k-points, bands at 97 k-points) on 4 vCPUs, summing to 45 s.", "Our DFT code, HSE06 single point with band energies (8 atoms, 75 k-points, bands at 2 k-points): 60 s on 16 vCPUs (AMD EPYC).", "Our DFT code, r²SCAN DFPT Γ-point phonons, permittivity and Born charges with their ground state (8 atoms, 200 k-points, further k-points of its own for the field's response): 2.7 min on 16 vCPUs (AMD EPYC).", "pydefect, finite-size charge corrections, 17 runs: 2 to 3 s each on 4 vCPUs, summing to 43 s.", "Its runs, timed or not, include those on the perfect crystal, and the semilocal search for the defect's structures."]}}